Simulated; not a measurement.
{"formula": "HfPtSn", "space_group": "F-43m", "property": "relaxed structure and ground state", "method": {"name": "LDA", "program": "dft", "in_general": "The crystal is relaxed with density functional theory in a plane-wave PAW code, using LDA, the local density approximation, with spin. DFT starts from a learned potential's guess (PET-MAD or PET-OMat) where that lies near the starting structure, and from the starting structure too where the guess goes far. A few collinear magnetic orders are tried wherever a moment survives, and the relaxation keeps the starting symmetry unless such an order lowers it. All this is at 0 K, for perfectly ordered crystals, without zero-point energy, spin–orbit coupling, a Hubbard U or long-range dispersion forces.", "caveats": ["Its PAW files were made for PBE, and in tests two programs' LDA formation energies typically differed by 0.01 eV per atom, and by 0.02 in oxides."]}, "structure": {"cell": {"a": 6.262}, "sites": [["Hf", "4a", 0, 0, 0], ["Pt", "4c", 0.25, 0.25, 0.25], ["Sn", "4b", 0.5, 0.5, 0.5]], "relaxed_in": "LDA", "starting_structure": "a calculated one from the Open Quantum Materials Database", "before_relaxation": {"space_group": "F-43m", "cell": {"a": 6.37}, "sites": [["Hf", "4a", 0, 0, 0], ["Pt", "4c", 0.25, 0.25, 0.25], ["Sn", "4b", 0.5, 0.5, 0.5]]}}, "values": {"volume_Å3_per_atom": 20.46, "density_g_per_cm3": 13.32, "formation_energy_eV_per_atom": -1.012, "band_gap_eV": 0.96, "least_direct_gap_eV": 1.87, "magnetic_order": "none"}, "notes_on_the_results": {"notes": ["Relaxed HfPtSn: space group F-43m, 3 atoms in the primitive cell, 20.46 Å³ per atom, 13.32 g/cm³", "Neighbours: Hf has 4 Pt at 2.71 Å and 6 Sn at 3.13 Å. Pt has 4 Sn at 2.71 Å and 4 Hf at 2.71 Å. Sn has 4 Pt at 2.71 Å and 6 Hf at 3.13 Å.", "Formation energy: −1.012 eV per atom, from hcp Hf (space group P6_3/mmc), fcc Pt (space group Fm-3m) and white Sn (space group I4_1/amd; LDA puts this form 18 meV per atom lower than grey Sn).", "Magnetism: no moments survive from a start with parallel spins.", "Band gap (LDA): 0.96 eV, indirect, from Γ to X. The least direct gap is 1.87 eV, at X."]}, "run_times": {"this_calculation": ["The learned potential PET-MAD, first guess at the structure, which DFT may not use (3 atoms): 14 s on 4 vCPUs (AMD EPYC).", "LDA single point, 2 runs (3 atoms): 4 s (5×5×5 k-mesh, spin-polarised) and 5 s (9×9×9 k-mesh) on 4 vCPUs (AMD EPYC).", "LDA relaxation (3 atoms, 5×5×5 k-mesh, 4 steps): 5 s on 4 vCPUs (AMD EPYC).", "LDA single point with band energies, 5 runs (3 atoms, 7×7×7 k-mesh): from 3 s (bands at 11 k-points) to 5 s (bands at 73 k-points) on 4 vCPUs (AMD EPYC), summing to 20 s.", "Together these used 3.2 vCPU-minutes."]}}